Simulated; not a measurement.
{"case": "Mo in place of Co at the interface of CoSi₂(001) on Si(001), with half a plane of Co", "method": "The results below are calculated by density functional theory, and not measured. Each follows the name of its functional. The learned potential PET-MAD relaxed 145 starting structures. From its lowest, undistorted sites and displacements of the best, r²SCAN in our DFT code (PAW, 500 eV, Gaussian smearing of 0.1 eV) relaxed 18 to 0.02 eV/Å on a shifted 3×3 k-mesh, and gave the listed sites' values on 6×6. The slab has a dipole correction. Its two ends are held, at the distance that PET-MAD's relaxation or else the clean cell gave, unless r²SCAN's stress across it was over 0.3 GPa and so reset that. HSE06, also in our DFT code, ran on the whole cell at r²SCAN's structures. Its value is its difference from r²SCAN on 4×4, added to r²SCAN's. Taking that on 3×3 instead moves the energies and shifts that are given by up to 0.03 eV. For 3 of HSE06's sites our DFT code warned that a state with a gap or unpaired electrons might lie lower, which wasn't pursued. Band edges are the bulk crystal's in the same functional, placed in the cell by the potential at its atoms. For the lower density, only each region's lowest site, and any undistorted rival of a distorted one, were relaxed again by r²SCAN in a wider cell, with spin where they had it and values on 3×3. The meshes leave a change of under about 0.03 eV between the densities unresolved. A site has spin only where a moment is given. Nothing has spin–orbit coupling.", "check_against_measurements": "This method failed its check against measurements: r²SCAN missed 14 segregation and partition energies at silicides and germanides by 0.46 eV (root mean square), against 0.28 eV for guessing zero, though nearly all of those rest on one study each and about half weren't at equilibrium. Its shifts at the lowest site missed 22 measured changes in the effective barrier, mostly at unknown densities of dopant, by 0.26 eV, against 0.29 eV for guessing no change, and had the right sign for only 11 of the 15 that were 0.1 eV or more. No measurement tested the segregation energy from the semiconductor's interior, which site is lowest, the barriers themselves, or any value in HSE06 or at the lower density.", "numerical_checks": "In 24 cases at contacts, r²SCAN single points in VASP came within 0.08 eV of our DFT code's for one segregation energy each and any shift, and a finer k-mesh moved those by up to 0.04 eV. A longer search found no lower site for that energy but for a form of Se in Si that only a dense sheet can take. A slab thinner by a fifth moved four dopants' energies at one contact by up to 0.07 eV from the semiconductor's interior and 0.13 eV from the metal's.", "limits": "This is one ordered interface at 0 K, with one dopant atom in each cell. It has no steps, dislocations, vacancies, clusters or second phases, which can dominate a real sample, and nothing tests whether so much of the dopant would dissolve.", "interface": "Calculated figures here are r²SCAN's, unless another method is named. CoSi₂ (fluorite type, space group Fm-3m, with a = 5.32 Å before straining) is laid with its (001) face on Si(001), and its [1 0 0] direction along the semiconductor's [1 0 0]. The semiconductor has r²SCAN's own lattice, and the contact is strained to fit it, by +2.4% both along that direction and across it. That leaves it under a mean tension of 3.8 GPa, which a relaxed film lacks. That stress lowers a dopant's energy inside the contact by about 0.12 eV for each 5 Å³ that it adds, and does the opposite for one that shrinks the crystal. The Si ends in a plane of 4 Si, with 2 bonds between those atoms. The next plane has 2 Co, and the one over it 8 Si. The bonds from the semiconductor to the contact, up to 1.2 times the sum of the covalent radii, are 6 Si–Co of 2.31 to 2.32 Å and 4 Si–Si of 2.37 to 2.48 Å. The slab has 30 Å of the semiconductor under 14 Å of the contact. The contact's far face is held on the strained crystal's sites, and is bare. Hydrogen closes every bond of the semiconductor's far face. The learned potential PET-MAD searched over where each crystal ends and how the two lie, with single atoms of Co and Si added or removed, and r²SCAN relaxed 10 of its lowest structures. The lowest of those was taken. Short anneals with that potential then found no lower arrangement of the same atoms. The search may have missed a lower structure, and kept only abrupt ones, so any mixing or further reaction of the two crystals is left out. The structure wasn't compared with a measured one.", "definitions": "The segregation energy is that of the cell with Mo on the lowest site found at the interface, less that with it on the lowest found in one side's interior, both in place of Co. It is negative where the dopant prefers the interface, which reaches from about 3.8 Å under the boundary to 3.8 Å over it. The boundary is the height at which Si, below, meets CoSi₂. The energies in sites count from that lowest site at the interface. Every cell is neutral and has one dopant, so in an interior too the dopants form a sheet. Its carriers can pass to the other side, 1 to 2 nm away, so that reference isn't a bulk crystal's at a set Fermi level. The shift is the doped cell's barrier for electrons less the clean cell's, from the electrostatic potential at the deep atoms of each side, so that it includes any band bending in the first 1 to 2 nm. The barrier for holes changes by as much the other way. A barrier lies between the Fermi level and a band edge of bulk Si, and is negative where the Fermi level is in that band. Mo was also tried in place of Si or as an interstitial, with DFT only where the potential put that near the lowest. Sites that replace different atoms are compared at the chemical potentials that the crystals Si and CoSi₂ set.", "warnings": ["In r²SCAN the fit leaves CoSi₂ under a mean tension of 3.8 GPa, which can move a misfitting dopant's energy there by tenths of an eV from a relaxed film's.", "Some of these results are doubtful; see the notes after them."], "dopant_density_in_1e14_per_cm2": 1.69, "segregation_energy_eV": {"from the interior of CoSi₂": {"r2SCAN": -0.7, "HSE06": -0.44}}, "electron_barrier_shift_eV": {"r2SCAN": -0.15, "HSE06": -0.2}, "lowest_site_at_the_interface": {"relaxed_in": "r2SCAN", "place": "the first atomic layer of CoSi₂", "sort": "in place of Co", "height_over_the_boundary_A": 0.7, "neighbours": "7 Si at 2.45 to 2.59 Å", "replaces_atom": 107, "moved_off_that_site_A": 0.5, "largest_move_of_another_atom_A": 0.8}, "barriers_eV": {"r2SCAN": {"clean": {"for electrons": 0.59, "for holes": 0.19}, "doped": {"for electrons": 0.44, "for holes": 0.34}}, "HSE06": {"clean": {"for electrons": 0.81, "for holes": 0.35}, "doped": {"for electrons": 0.61, "for holes": 0.55}}}, "at_a_lower_density_in_r2SCAN": {"dopant_density_in_1e14_per_cm2": 0.84, "segregation_energy_eV": {"from the interior of CoSi₂": -0.94}, "electron_barrier_shift_eV": -0.08, "neighbours_at_the_interface": "7 Si at 2.45 to 2.61 Å"}, "over_all_sorts_of_site_in_r2SCAN": {"lowest_sort": {"at the interface": "as an interstitial", "inside Si": "as an interstitial", "inside CoSi₂": "as an interstitial"}, "segregation_energy_eV": {"from the interior of Si": -3.15, "from the interior of CoSi₂": -0.95}, "electron_barrier_shift_eV": 0.01}, "sites": [{"relaxed_in": "r2SCAN", "place": "the interior of Si", "sort": "as an interstitial", "height_over_the_boundary_A": -16.8, "neighbours": "10 Si at 2.43 to 2.75 Å", "counts_as_the_interface": false, "energy_eV": {"r2SCAN": 1.88}, "raises_the_upper_ends_levels_against_the_lowers_by_eV": {"r2SCAN": 0.23}}, {"relaxed_in": "r2SCAN", "place": "the first atomic layer of CoSi₂", "sort": "in place of Co", "height_over_the_boundary_A": 0.7, "neighbours": "7 Si at 2.45 to 2.59 Å", "replaces_atom": 107, "moved_off_that_site_A": 0.5, "largest_move_of_another_atom_A": 0.8, "counts_as_the_interface": true, "energy_eV": {"r2SCAN": 0.0, "HSE06": 0.0}, "electron_barrier_shift_eV": {"r2SCAN": -0.15, "HSE06": -0.2}}, {"relaxed_in": "r2SCAN", "place": "the interface", "sort": "as an interstitial", "height_over_the_boundary_A": 2.9, "neighbours": "8 Si at 2.38 to 2.58 Å and 5 Co at 2.71 to 2.76 Å", "counts_as_the_interface": true, "energy_eV": {"r2SCAN": -1.27, "HSE06": -1.47}, "electron_barrier_shift_eV": {"r2SCAN": 0.01, "HSE06": 0.0}}, {"relaxed_in": "r2SCAN", "place": "the third atomic layer of CoSi₂", "sort": "in place of Co", "height_over_the_boundary_A": 2.9, "neighbours": "8 Si at 2.39 to 2.74 Å", "replaces_atom": 103, "largest_move_of_another_atom_A": 0.6, "counts_as_the_interface": true, "energy_eV": {"r2SCAN": 0.19}, "electron_barrier_shift_eV": {"r2SCAN": -0.02}}, {"relaxed_in": "r2SCAN", "place": "the third atomic layer of CoSi₂", "sort": "in place of Co", "height_over_the_boundary_A": 3.0, "neighbours": "8 Si at 2.40 to 2.73 Å", "replaces_atom": 103, "moved_off_that_site_A": 0.4, "counts_as_the_interface": true, "energy_eV": {"r2SCAN": 0.2}, "electron_barrier_shift_eV": {"r2SCAN": -0.04}}, {"relaxed_in": "r2SCAN", "place": "the third atomic layer of CoSi₂", "sort": "in place of Co", "height_over_the_boundary_A": 3.3, "neighbours": "8 Si at 2.37 to 2.83 Å", "replaces_atom": 110, "moved_off_that_site_A": 0.6, "counts_as_the_interface": true, "energy_eV": {"r2SCAN": 0.31}, "electron_barrier_shift_eV": {"r2SCAN": -0.03}}, {"relaxed_in": "r2SCAN", "place": "the interior of CoSi₂", "sort": "in place of Co", "height_over_the_boundary_A": 8.3, "neighbours": "8 Si at 2.39 to 2.68 Å and 1 Co at 3.14 Å", "replaces_atom": 132, "moved_off_that_site_A": 0.6, "counts_as_the_interface": false, "energy_eV": {"r2SCAN": 0.7, "HSE06": 0.44}}, {"relaxed_in": "r2SCAN", "place": "the interior of CoSi₂", "sort": "as an interstitial", "height_over_the_boundary_A": 8.3, "neighbours": "8 Si at 2.47 to 2.50 Å and 6 Co at 2.63 to 2.73 Å", "counts_as_the_interface": false, "energy_eV": {"r2SCAN": -0.32}}, {"relaxed_in": "r2SCAN", "place": "the interior of CoSi₂", "sort": "in place of Co", "height_over_the_boundary_A": 8.8, "neighbours": "8 Si at 2.36 to 2.66 Å and 1 Co at 3.18 Å", "replaces_atom": 129, "moved_off_that_site_A": 0.6, "counts_as_the_interface": false, "energy_eV": {"r2SCAN": 0.71}}], "change_in_an_electrons_potential_energy": {"about": "In r²SCAN, with the dopant on that lowest site: the median over the other atoms in slices of 4 Å, against the deep atoms of Si.", "height_over_the_boundary_A": [-30, -26, -22, -18, -14, -10, -6, -2, 2, 6, 10, 13], "eV": [0.0, 0.0, 0.0, 0.0, 0.0, 0.0, -0.01, -0.01, 0.05, 0.12, 0.15, 0.15]}, "structures": {"about": "Cartesian positions in Å, both relaxed in r²SCAN. The doped one has the lowest site at the interface, and began from PET-MAD's relaxed structure. Atoms count from 1.", "cell": [[7.6993, 0.0, 0.0], [0.0, 7.6993, 0.0], [0.0, 0.0, 59.4562]], "boundary_z": 38.17, "held_atoms": [1, 2, 9, 10, 17, 18, 25, 26, 33, 34, 35, 36, 37, 38, 39, 40, 144, 145, 146, 152, 153, 154, 160, 161, 162, 168, 169, 170], "clean": ["Si 3.557 3.856 7.873", "Si 3.905 5.781 9.158", "Si 5.825 1.931 10.518", "Si 5.788 3.856 11.878", "Si 0.014 0.006 13.238", "Si 0.016 1.931 14.600", "Si 1.941 5.781 15.961", "Si 1.941 0.007 17.323", "Si 3.557 0.006 7.874", "Si 3.905 1.931 9.159", "Si 5.825 5.781 10.518", "Si 5.788 0.006 11.878", "Si 0.014 3.856 13.239", "Si 0.016 5.781 14.600", "Si 1.941 1.931 15.961", "Si 1.941 3.856 17.321", "Si 7.406 3.856 7.874", "Si 0.055 5.781 9.159", "Si 1.976 1.931 10.518", "Si 1.939 3.856 11.878", "Si 3.863 0.007 13.238", "Si 3.866 1.931 14.600", "Si 5.791 5.781 15.961", "Si 5.790 0.007 17.323", "Si 7.406 0.007 7.874", "Si 0.055 1.931 9.159", "Si 1.976 5.781 10.518", "Si 1.939 0.006 11.878", "Si 3.863 3.856 13.239", "Si 3.866 5.781 14.600", "Si 5.791 1.931 15.961", "Si 5.790 3.856 17.321", "H 2.083 3.855 7.671", "H 4.123 3.855 6.500", "H 2.083 0.006 7.673", "H 4.122 0.007 6.500", "H 0.273 3.855 6.500", "H 5.933 3.857 7.672", "H 5.933 0.007 7.671", "H 0.273 0.007 6.500", "Si 3.866 3.856 18.682", "Si 3.866 5.780 20.045", "Si 5.790 1.933 21.406", "Si 5.790 3.856 22.771", "Si 0.016 0.007 24.124", "Si 0.016 1.927 25.491", "Si 1.940 5.788 26.851", "Si 1.940 0.006 28.226", "Si 3.865 3.859 29.555", "Si 3.866 0.007 18.684", "Si 3.866 1.933 20.045", "Si 5.790 5.780 21.406", "Si 5.790 0.007 22.764", "Si 0.016 3.856 24.133", "Si 0.016 5.786 25.489", "Si 1.940 1.925 26.853", "Si 1.940 3.858 28.199", "Si 3.865 0.006 29.593", "Si 0.016 3.856 18.682", "Si 0.016 5.780 20.045", "Si 1.941 1.933 21.406", "Si 1.941 3.856 22.771", "Si 3.865 0.007 24.124", "Si 3.865 1.927 25.491", "Si 5.790 5.788 26.851", "Si 5.790 0.006 28.226", "Si 0.016 3.859 29.555", "Si 0.016 0.007 18.684", "Si 0.016 1.933 20.045", "Si 1.941 5.780 21.406", "Si 1.941 0.007 22.764", "Si 3.865 3.856 24.133", "Si 3.865 5.786 25.490", "Si 5.790 1.925 26.853", "Si 5.790 3.858 28.199", "Si 0.016 0.006 29.593", "Si 3.865 5.761 30.938", "Si 5.790 1.959 32.291", "Si 5.790 3.851 33.711", "Si 0.015 0.000 34.945", "Si 0.015 1.873 36.401", "Si 1.940 6.361 37.618", "Si 3.865 1.953 30.931", "Si 5.790 5.756 32.300", "Si 5.790 0.013 33.601", "Si 0.015 3.849 35.095", "Si 0.015 5.826 36.381", "Si 1.940 1.075 37.645", "Si 0.016 5.761 30.938", "Si 1.940 1.958 32.291", "Si 1.940 3.851 33.711", "Si 3.865 0.000 34.945", "Si 3.865 1.873 36.401", "Si 5.790 6.361 37.619", "Si 0.016 1.953 30.932", "Si 1.940 5.756 32.300", "Si 1.940 0.013 33.601", "Si 3.865 3.849 35.095", "Si 3.865 5.827 36.380", "Si 5.790 1.075 37.645", "Si 5.792 5.860 39.940", "Si 3.865 7.671 40.126", "Co 1.940 3.902 41.132", "Si 3.865 3.863 42.520", "Si 1.940 5.732 42.592", "Co 0.015 1.969 43.853", "Co 3.865 1.752 38.726", "Si 5.790 1.854 39.991", "Si 3.865 3.625 39.972", "Co 1.940 7.674 41.364", "Si 3.865 0.022 42.622", "Si 1.940 1.966 42.557", "Co 0.015 5.757 43.863", "Si 1.939 5.860 39.940", "Si 0.015 7.670 40.125", "Co 5.790 3.902 41.132", "Si 0.015 3.862 42.520", "Si 5.789 5.732 42.592", "Co 3.865 1.969 43.853", "Co 0.015 1.753 38.726", "Si 1.940 1.854 39.990", "Si 0.015 3.625 39.971", "Co 5.790 7.674 41.364", "Si 0.015 0.023 42.622", "Si 5.790 1.966 42.557", "Co 3.865 5.757 43.863", "Si 1.940 1.945 45.166", "Si 0.015 3.859 45.186", "Co 5.790 0.016 46.464", "Si 1.940 5.786 45.166", "Si 0.015 0.015 45.166", "Co 5.790 3.866 46.477", "Si 5.790 1.945 45.166", "Si 3.865 3.859 45.186", "Co 1.940 0.016 46.464", "Si 5.790 5.786 45.166", "Si 3.865 0.015 45.166", "Co 1.940 3.866 46.477", "Si 0.015 0.023 47.770", "Si 5.790 1.938 47.780", "Co 3.865 5.795 49.073", "Si 5.789 5.793 50.374", "Si 3.865 0.018 50.376", "Co 1.940 3.868 51.663", "Si 3.865 3.868 52.956", "Si 1.940 5.793 52.956", "Si 0.015 3.866 47.774", "Si 5.790 5.790 47.776", "Co 3.865 1.942 49.078", "Si 5.789 1.942 50.372", "Si 3.865 3.868 50.377", "Co 1.940 0.018 51.663", "Si 3.865 0.019 52.956", "Si 1.940 1.943 52.956", "Si 3.865 0.023 47.770", "Si 1.940 1.938 47.780", "Co 0.015 5.795 49.073", "Si 1.940 5.793 50.374", "Si 0.015 0.018 50.376", "Co 5.789 3.868 51.663", "Si 0.015 3.868 52.956", "Si 5.790 5.793 52.956", "Si 3.865 3.866 47.774", "Si 1.940 5.790 47.775", "Co 0.015 1.942 49.078", "Si 1.940 1.942 50.372", "Si 0.015 3.868 50.377", "Co 5.789 0.018 51.663", "Si 0.015 0.019 52.956", "Si 5.790 1.943 52.956"], "doped": ["Si 3.557 3.856 7.813", "Si 3.905 5.781 9.098", "Si 5.825 1.935 10.459", "Si 5.788 3.861 11.819", "Si 0.014 0.014 13.180", "Si 0.016 1.940 14.541", "Si 1.941 5.793 15.903", "Si 1.941 0.020 17.266", "Si 3.557 0.006 7.813", "Si 3.905 1.931 9.098", "Si 5.825 5.785 10.458", "Si 5.788 0.011 11.819", "Si 0.014 3.864 13.180", "Si 0.016 5.790 14.542", "Si 1.941 1.943 15.903", "Si 1.941 3.869 17.265", "Si 7.406 3.856 7.813", "Si 0.055 5.781 9.098", "Si 1.976 1.935 10.458", "Si 1.939 3.861 11.819", "Si 3.863 0.014 13.180", "Si 3.866 1.940 14.542", "Si 5.791 5.793 15.903", "Si 5.791 0.020 17.266", "Si 7.406 0.007 7.813", "Si 0.055 1.931 9.099", "Si 1.976 5.785 10.458", "Si 1.939 0.011 11.819", "Si 3.863 3.864 13.180", "Si 3.866 5.790 14.542", "Si 5.791 1.943 15.903", "Si 5.791 3.869 17.265", "H 2.083 3.855 7.611", "H 4.123 3.855 6.440", "H 2.083 0.006 7.613", "H 4.122 0.007 6.440", "H 0.273 3.855 6.440", "H 5.933 3.857 7.612", "H 5.933 0.007 7.611", "H 0.273 0.007 6.440", "Si 3.866 3.873 18.626", "Si 3.866 5.797 19.989", "Si 5.791 1.953 21.351", "Si 5.791 3.878 22.716", "Si 0.016 0.032 24.071", "Si 0.016 1.953 25.437", "Si 1.941 5.816 26.798", "Si 1.941 0.037 28.172", "Si 3.866 3.892 29.504", "Si 3.866 0.023 18.628", "Si 3.866 1.950 19.989", "Si 5.791 5.800 21.351", "Si 5.791 0.028 22.710", "Si 0.016 3.881 24.079", "Si 0.016 5.812 25.436", "Si 1.941 1.955 26.799", "Si 1.940 3.887 28.148", "Si 3.866 0.040 29.540", "Si 0.016 3.873 18.626", "Si 0.016 5.798 19.989", "Si 1.941 1.953 21.351", "Si 1.941 3.878 22.716", "Si 3.866 0.032 24.071", "Si 3.866 1.953 25.437", "Si 5.791 5.816 26.798", "Si 5.790 0.037 28.173", "Si 0.016 3.889 29.507", "Si 0.016 0.023 18.628", "Si 0.016 1.950 19.989", "Si 1.941 5.800 21.351", "Si 1.941 0.028 22.710", "Si 3.866 3.881 24.079", "Si 3.866 5.811 25.437", "Si 5.791 1.955 26.799", "Si 5.791 3.887 28.148", "Si 0.016 0.039 29.538", "Si 3.866 5.798 30.885", "Si 5.788 1.993 32.243", "Si 5.797 3.893 33.654", "Si 0.015 0.048 34.897", "Si 0.015 1.922 36.352", "Si 1.936 6.392 37.583", "Si 3.866 1.987 30.881", "Si 5.791 5.797 32.247", "Si 5.790 0.050 33.557", "Si 0.016 3.899 35.049", "Si 0.016 5.882 36.329", "Si 1.938 1.095 37.613", "Si 0.016 5.798 30.884", "Si 1.943 1.993 32.243", "Si 1.934 3.892 33.655", "Si 3.865 0.003 34.907", "Si 3.867 1.904 36.313", "Si 5.795 6.392 37.582", "Si 0.016 1.982 30.884", "Si 1.941 5.797 32.247", "Si 1.940 0.049 33.557", "Si 3.866 3.893 35.024", "Si 3.865 5.839 36.364", "Si 5.792 1.095 37.611", "Si 5.911 5.904 39.898", "Si 3.864 7.927 40.189", "Co 1.971 3.900 41.091", "Si 3.865 3.867 42.516", "Si 1.944 5.745 42.599", "Co 0.015 1.979 43.842", "Mo 3.864 2.325 38.821", "Si 5.917 1.839 40.059", "Si 3.864 4.498 39.993", "Co 1.926 7.679 41.350", "Si 3.865 -0.006 42.642", "Si 1.940 1.983 42.578", "Co 0.015 5.739 43.847", "Si 1.816 5.904 39.898", "Si 0.015 7.735 40.091", "Co 5.759 3.899 41.090", "Si 0.015 3.864 42.475", "Si 5.785 5.744 42.599", "Co 3.864 1.968 43.844", "Co 0.015 1.834 38.669", "Si 1.811 1.840 40.059", "Si 0.015 3.809 39.874", "Co 5.803 7.678 41.350", "Si 0.015 0.015 42.636", "Si 5.789 1.982 42.578", "Co 3.865 5.753 43.877", "Si 1.938 1.944 45.169", "Si 0.015 3.854 45.182", "Co 5.791 0.017 46.461", "Si 1.935 5.784 45.169", "Si 0.015 0.016 45.162", "Co 5.790 3.864 46.476", "Si 5.792 1.944 45.169", "Si 3.865 3.855 45.184", "Co 1.938 0.016 46.462", "Si 5.795 5.784 45.169", "Si 3.865 0.022 45.172", "Co 1.939 3.864 46.477", "Si 0.015 0.012 47.771", "Si 5.790 1.938 47.776", "Co 3.865 5.796 49.074", "Si 5.790 5.793 50.374", "Si 3.865 0.020 50.377", "Co 1.940 3.868 51.663", "Si 3.865 3.868 52.956", "Si 1.940 5.793 52.956", "Si 0.015 3.861 47.776", "Si 5.791 5.793 47.772", "Co 3.865 1.942 49.075", "Si 5.790 1.941 50.372", "Si 3.865 3.866 50.378", "Co 1.940 0.018 51.663", "Si 3.865 0.019 52.956", "Si 1.940 1.943 52.956", "Si 3.865 0.024 47.772", "Si 1.939 1.938 47.776", "Co 0.015 5.789 49.075", "Si 1.940 5.793 50.374", "Si 0.015 0.019 50.377", "Co 5.789 3.868 51.663", "Si 0.015 3.868 52.956", "Si 5.790 5.793 52.956", "Si 3.865 3.869 47.779", "Si 1.938 5.793 47.772", "Co 0.015 1.938 49.076", "Si 1.939 1.941 50.372", "Si 0.015 3.863 50.379", "Co 5.789 0.018 51.663", "Si 0.015 0.019 52.956", "Si 5.790 1.943 52.956"]}, "notes_on_the_results": {"warnings": ["At the interface r²SCAN puts Mo 1.27 eV lower as an interstitial, so the main values aren't those of its lowest site.", "Inside CoSi₂, r²SCAN puts Mo 1.03 eV lower as an interstitial, so the main value from there isn't counted from its lowest site.", "In r²SCAN the segregation energy from CoSi₂ changes by −0.24 eV at the lower density, so the main value isn't a lone dopant's."]}, "run_times": ["r²SCAN relaxation in our DFT code, 29 runs (170 to 340 atoms): 126 to 788 s each on 16 vCPUs (AMD EPYC, Intel Xeon).", "search of the dopant's sites with the learned potential PET-MAD (170 atoms): 624 s on 16 vCPUs (AMD EPYC).", "r²SCAN single point in our DFT code, 24 runs (2 to 340 atoms): 3 to 697 s each on 16 vCPUs (AMD EPYC).", "HSE06 single point in our DFT code, 7 runs (170 to 171 atoms): 301 to 559 s each on 32 vCPUs (AMD EPYC).", "run in our DFT code that needed a larger machine (171 atoms): 464 s on 32 vCPUs (AMD EPYC).", "HSE06 single point in our DFT code (171 atoms): 428 s on 60 vCPUs (Intel Xeon).", "HSE06 single point in our DFT code (2 atoms): 7 s on 16 vCPUs (AMD EPYC).", "HSE06 single point in our DFT code (3 atoms): 41 s on 16 vCPUs (AMD EPYC).", "r²SCAN band edges of a bulk crystal in our DFT code, 2 runs (2 atoms): 5 s each on 16 vCPUs (AMD EPYC).", "HSE06 band edges of a bulk crystal in our DFT code (2 atoms): 7 s on 16 vCPUs (AMD EPYC)."]}